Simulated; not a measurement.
{"property": "migration barrier of a dopant or an impurity", "host": "InGaAs2", "host_structure": "ordered zinc-blende", "guest": "Hf", "defect": "interstitial Hf", "charge": 2, "unpaired_electrons": 0, "choice_of_charge": "A rough first look in r²SCAN tried the charges +2, +1 and 0. This one was taken as the lowest of those over part of the gap. It needn't be the stable one at a given Fermi level.", "definition": "The highest point of the lowest path that was found on which the guest can travel without end in at least one direction, counted from the defect's lowest form (a form is a relaxed local minimum), at a fixed charge and spin. As for diffusion in equilibrium, the path needn't pass through that form, though a guest that starts there has to get out of it first. The guest may take a host atom's site while that atom stays beside it (within 3.3 Å for the lowest form, unless the path has a lower one, and about 4.7 Å on the way, or 0.3 Å more in the larger cell). It leaves out the energy to form the defect, and any trapping at others.", "method": "Plane-wave PAW DFT in our DFT code, on the host's r²SCAN lattice, with the supercell fixed and all atoms free. Forms were relaxed from many starts and joined by climbing-image elastic bands, in r²SCAN at 420 eV, in 64 sites with 2×2×2 k-points. The search then went on from its low forms and hops in 144 sites with one mean-value k-point. In all it took 235 relaxations and 130 bands in r²SCAN. r²SCAN's barrier is from single points on the deciding structures, at 520 eV with 2×2×2 k-points. HSE06's adds to each of those the change from r²SCAN to HSE06 in the 64-site cell, where both relaxed the forms and the bands. HSE06 had no search of its own. The barrier has no spin polarisation. Single points at 420 eV, with the searches' k-points, then tested the lowest form and the highest saddle against r²SCAN's triplet and, if that lay under 2.5 eV above, against a start with opposite spins. Warnings about magnetism can come from those. A charged cell has a uniform background, and no correction, which would nearly cancel in a barrier. There is no zero-point, thermal, spin–orbit or added dispersion term.", "known_errors": "Against measured barriers of interstitials, r²SCAN missed 13 in covalent semiconductors, mostly silicon, by 0.11 eV on average (at worst 0.75 too low); 5 of H, Li and He in TiO₂, SnO₂ and In₂O₃ by 0.42 eV on average (at worst 1.15 too low); and 10 loosely measured ones, most in nitrides, by 0.43 eV on average (at worst 1.15 too low). HSE06 did about as well. None was of a halogen or in HfO₂, ZrO₂ or Al₂O₃, and a measured barrier can include trapping or be along a harder direction. The search can miss a lower form or path. A second one, with other random starts and twice the effort, moved 3 of 97 barriers by over 0.1 eV. VASP, on the same structures, came within 0.02 eV of 18 r²SCAN barriers of closed-shell defects in hosts with a gap, on average, and 0.11 at worst.", "migration_barrier_eV": {"r2SCAN": 1.11, "HSE06": 1.13}, "r2SCAN_barrier_is_for_travel": "within the (0 0 1) plane", "directions": {"about": "These are r²SCAN's as relaxed, and those by extent count from form A. Directions and planes are in the conventional cell, and stand for their equivalents, which together may span more dimensions than one path does. All but the lowest had a lighter search, and so are upper bounds.", "r2SCAN_barriers_by_extent_of_travel_eV": {"within the (0 0 1) plane": 1.1, "in all three dimensions": 1.41}}, "path": {"about": "Structures and energies here are r²SCAN's as relaxed, before the final single points, and energies count from form A. A letter stands for all of a form's copies by symmetry, and a hop may be taken either way. Up to five of the lowest forms are listed, with those on the path. Other atoms than those named may lie well off their sites.", "forms": {"A": {"r2SCAN_energy_eV": 0.0, "is": "Hf between the sites. Nearest to the guest are 4 As at 2.59 to 2.69 Å and 1 Ga at 2.64 Å."}, "B": {"r2SCAN_energy_eV": 0.01, "is": "Hf on a site of Ga, with a displaced Ga atom 2.7 Å from it. Nearest to the guest are 4 As at 2.62 to 2.63 Å and 1 Ga at 2.74 Å."}, "C": {"r2SCAN_energy_eV": 0.08, "is": "Hf between the sites. Nearest to the guest are 1 Ga at 2.53 Å, 3 As at 2.59 to 2.69 Å and 1 Ga at 3.07 Å."}, "D": {"r2SCAN_energy_eV": 0.11, "is": "Hf on a site of Ga, with a displaced Ga atom 2.7 Å from it. Nearest to the guest are 4 As at 2.60 to 2.66 Å and 1 Ga at 2.73 Å."}, "E": {"r2SCAN_energy_eV": 0.36, "is": "Hf between the sites. Nearest to the guest are 4 As at 2.59 to 2.64 Å, 1 In at 2.79 Å and 4 Ga at 3.19 Å."}}, "hops": [{"hop": 1, "between": ["C", "B"], "largest_moves": "Ga by 2.6 Å and Hf by 1.8 Å", "r2SCAN_energies_along_it_eV": [0.08, 0.19, 0.67, 0.99, 1.1, 0.94, 0.45, 0.09, 0.01], "is_the_highest": true}, {"hop": 2, "between": ["C", "C"], "largest_moves": "Hf by 1.0 Å", "r2SCAN_energies_along_it_eV": [0.08, 0.17, 0.41, 0.17, 0.08]}], "a_sequence_of_hops_that_repeats": [1, 2, 1], "at_the_highest_saddle": "Nearest to the guest are 3 As at 2.57 to 2.63 Å and 1 Ga at 2.69 Å.", "r2SCAN_top_of_the_lowest_path_found_that_passes_through_A_as_relaxed_eV": 1.23, "in_HSE06": "Its value is from another path than this one, which comes close in r²SCAN."}, "other_spins_with_energies_over_this_lowest_form": [{"unpaired_electrons": 2, "lowest_form_eV": {"r2SCAN_in_the_smaller_cell": 0.45}, "top_of_its_path_eV": {"r2SCAN_in_the_smaller_cell": 1.56}}], "r2SCAN_as_relaxed_by_sites_in_the_supercell_eV": {"64": 1.1, "144": 1.1, "64, for the larger cell's form and saddle": 1.1}, "structures": {"about": "The cells are the host's r²SCAN ones. The atoms are those within 4.5 Å of the guest, in Å from it, as r²SCAN relaxed them. The saddle needn't lie beside the lowest form.", "space_group": "P-4m2 (115)", "conventional_cell_ang": [[4.153, 0.0, 0.0], [0.0, 4.153, 0.0], [0.0, 0.0, 5.924]], "supercell_ang": [[12.458, 0.0, 11.847], [0.0, 12.458, 11.847], [0.0, -12.458, 11.847]], "lowest_form": ["Hf 0.00 0.00 0.00", "As 1.83 0.73 1.68", "As -0.72 -1.83 -1.69", "Ga 1.86 -1.87 0.01", "As -2.31 0.24 1.35", "As -0.24 2.31 -1.35", "Ga -2.61 -1.91 -0.10", "Ga 1.91 2.62 0.10", "In -0.30 0.40 3.23", "In -0.40 0.31 -3.23", "Ga -2.41 2.41 0.00"], "highest_saddle": ["Hf 0.00 0.00 0.00", "As -0.33 1.30 2.19", "As 2.12 -1.12 -1.04", "As -2.29 -1.06 -0.71", "Ga 1.45 -1.54 1.66", "Ga -0.37 3.26 0.68", "In 1.88 1.05 -2.58", "As 1.71 2.95 -0.72", "In -2.42 0.98 -2.40", "As -0.31 -3.29 1.94", "As -2.38 3.07 -0.77", "As -0.31 0.98 -3.99", "In 1.87 1.06 3.62", "Ga 4.13 -1.00 0.47", "As 3.91 0.99 1.94"]}, "warnings_in_any_run_including_those_set_aside": {"cutoff_below_recommended": "The cutoff of 420 eV is below the recommended 500 eV.", "changed_orbitals": "An atom's p, d or f electrons moved to other orbitals or atoms between two SCF runs.", "neb_electronic_states": "The barrier may be based on energies from two different electronic states.", "neb_end_point": "The last end point is at least 0.398 eV higher than another geometry on the same side of the energy maximum, so the barrier from this end point is underestimated.", "lost_moment": "An atom or the cell lost its initial magnetic moment."}, "run_times": ["a first look at one charge, with several r²SCAN relaxations side by side, in our DFT code (65 atoms): 1,791 s on 16 vCPUs (AMD EPYC).", "a stretch of the search, which is many r²SCAN relaxations and elastic bands, in our DFT code, 10 runs (65 to 145 atoms): 714 to 6,711 s each on 16 vCPUs (AMD EPYC).", "r²SCAN single point, in our DFT code, 6 runs (65 atoms): 38 to 89 s each on 16 vCPUs (AMD EPYC, Intel Xeon).", "a stretch of the search, which is many r²SCAN relaxations and elastic bands, in our DFT code, 6 runs (65 atoms): 480 to 6,959 s each on 32 vCPUs (AMD EPYC).", "r²SCAN single point, at the higher cutoff and on the finer mesh, in our DFT code, 6 runs (145 atoms): 249 to 308 s each on 16 vCPUs (AMD EPYC).", "relaxations in r²SCAN and then in HSE06, in our DFT code, 3 runs (65 atoms): 436 to 460 s each on 16 vCPUs (AMD EPYC).", "elastic bands in r²SCAN and then in HSE06, with their ends' relaxations, in our DFT code, 3 runs (65 atoms): 2,266 to 2,597 s each on 16 vCPUs (AMD EPYC).", "elastic bands in r²SCAN and then in HSE06, with their ends' relaxations, in our DFT code, 2 runs (65 atoms): 1,116 to 1,267 s each on 32 vCPUs (AMD EPYC).", "HSE06 single point, in our DFT code (65 atoms): 453 s on 16 vCPUs (AMD EPYC).", "r²SCAN single points that test a closed shell against spin-polarised states, in our DFT code (145 atoms): 704 s on 16 vCPUs (AMD EPYC).", "r²SCAN and HSE06 single points that test a closed shell against spin-polarised states, in our DFT code, 2 runs (65 atoms): 2,081 to 2,169 s each on 16 vCPUs (AMD EPYC)."]}